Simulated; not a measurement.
{"subject": "A step of wet etching: the Si–N bond of Si(OH)₃–N(SiH₃)₂, attacked in water by H₂F₃⁻, with 3 further water molecules", "context": "The cluster is a free molecule that stands for one site of silicon nitride, with no lattice to hold it. The etchant is met in concentrated HF. Clusters and etchants are crossed systematically, so this needn't be a workable etch, and one step's rate isn't a film's etch rate.", "cluster_smiles": "O[Si:1](O)(O)[N:2]([SiH3])[SiH3]", "etchant_smiles": "[F-:3].F.F", "numbered_atoms": "1 is the centre, 2 leaves it, and 3 or an atom like it attacks. Protons on N, O, S and halogens are free to move, so the names are of the starting forms.", "total_charge": -1, "method": {"search": "A learned potential (OrbMol-v2), with a correction for the solvent that we fitted to DFT, searched at random for the complexes, intermediates and saddles, with protons passing directly or by way of the other molecules. It kept only paths on which the named etchant breaks the named bond, though a water may bind the centre too, and which leave the cluster's other bonds whole. So an attack by another of the molecules, on another bond or on a capping group may be faster. Most of that search ran on a quicker network that we taught to copy the potential, which then refined the lowest. All structures are closed shells, so no path by way of radicals, or of the solid's own electrons and holes, was searched.", "structures_and_vibrations": "B3LYP-D4 in PySCF, in a C-PCM continuum of water with SMD's radii (but at least 2 Å for metals), then converged the lowest candidates, followed each saddle downhill to both its ends by relaxations in short steps, and gave the vibrations, by differences of its forces. Its basis is def2-SVP on H to F, and def2-TZVP on heavier atoms without the main groups' f functions, with diffuse functions on N, chalcogens and halogens. Every structure, vibration and energy here is from DFT or beyond. ", "energies": "Final energies are single points by PySCF, in the def2-TZVPD basis with density fitting, in SMD's continuum of water at 25 °C, with SMD18's radii for Br and I and at least 2 Å for each metal. Elements past Kr have def2's scalar-relativistic core potentials, and there is no other relativity, no spin–orbit coupling and no counterpoise correction. The second continuum is C-PCM, with 1.2 times the van der Waals radii (1.32 Å for H, and at least 2.4 Å for metals) and no surface tensions. The values in a vacuum are on the same structures. There most ions with two or more negative charges don't bind their last electrons, which only the basis holds in. CCSD(T) is a composite estimate of its basis limit in a vacuum, with ωB97M-V's solvation energy added: Hartree–Fock in quadruple zeta, MP2's correlation extrapolated from triple and quadruple zeta (both by PySCF), and Psi4's DLPNO-CCSD(T) less its local MP2 in triple zeta, with its normal cut-offs, but for a tight one on pairs and looser ones on triples. The bases are jun-cc-pV(n+d)Z for H, B to F and Al to Cl, cc-pwCVnZ for the d block, and aug-cc-pwCVnZ less its highest diffuse shell for the heavier p block, with core potentials from Cu on. The d block's outer cores and the heavier p block's d shells are correlated, and other cores are frozen. On 14 small reactions of ours, the local approximation was 0.014 eV (0.6% of their mean size) from canonical CCSD(T) on average, and at most 0.04 eV (3%), and bound every complex a little too weakly.", "charges_and_bond_orders": "Charges, Wiberg's bond orders (both in intrinsic atomic orbitals) and frontier levels are ωB97M-V's in SMD. Atoms are numbered by their lines in that point's own structure, and angles are in degrees.", "free_energies": "A free energy adds to each method's energy the zero-point and thermal terms of a rigid rotor and harmonic oscillator, with Grimme's free-rotor entropy for soft modes, at 1 mol/L. Each state is the lowest arrangement that was found for it, with no symmetry number or entropy of conformers, so values are for one bond. Changes of conformer and of hydrogen bonds, the moves of protons away from an intermediate's centre or within the reactants' and products' complexes, and a metal's uptake of water are all taken to be fast.", "barriers_and_rates": "The barrier is the largest rise in free energy along the path, from the separate reactants, their complex, or any intermediate that is reached before that rise's top. B3LYP-D4, with estimated thermal terms, judges which minima off the path are so reached. But where such a minimum seemed deep enough to raise the barrier, and its way in lay within about 30 kJ/mol of that top, ωB97M-V at 25 °C settles it for all methods. Every method's barrier is along the path that is lowest by ωB97M-V, which needn't be its own lowest. Rates are Eyring's, with no tunnelling or recrossing. The continuum is that of pure water at 25 °C at every temperature, which is a rough stand-in for a hot or concentrated bath, and its own entropy is counted in the energy. Bringing molecules together costs a gas's entropy here, so a barrier from the separate reactants probably grows too fast with temperature, by roughly 15 kJ/mol in 100 K, and these rates give no reliable activation energy."}, "known_errors": "These calculations missed their check against measurements, in every method. On 31 measured rates of molecules in water, ωB97M-V's barriers are 13 kJ/mol (17%) off on average, which is over a hundredfold in rate. It orders 49 of 53 clearly different pairs of molecules' rates rightly, but its differences are about as far off as the measured ones are large. Against 19 etch rates of Si, Ge and their compounds, each taken as one site's barrier, it's 27 kJ/mol (30%) off, and orders only 16 of 21 clear pairs rightly, so it doesn't predict selectivities. Its 22 activation energies are 30 kJ/mol (51%) too low on average. No molecule tested an oxidation, fluoride's attack on Si, or any bond of Si or Ge but Si–O, and nothing tested HfO₂, ZrO₂, a low-k film or any III–V compound but AlN. For Si–N bonds, ωB97M-V's barriers are 38 kJ/mol (40%) too low on average against six etch rates of silicon nitride, and they wrongly make it faster than silica in dilute HF. In our own tests, three new searches in place of the one, with an earlier and less thorough way of following them up, moved 102 barriers by 4 kJ/mol (6%) on average, 13 of them by over 10, and by at most 26. Converging and vibrating the structures again in a triple-zeta basis on every atom moved 21 smaller cases' barriers by 1.2 kJ/mol (1.4%) on average, and by at most 4. The forces leave out the grid's response. Adding it, on a finer grid, moved 34 structures' free energies by 0.3 kJ/mol on average (0.4% of a typical barrier), and by at most 3.", "separate_reactants": {"about": "The zero of every level is the cluster alone at 1 mol/L, and the etchant together with its waters at 1 mol/L, each in the continuum.", "cluster": {"centre": "Si2", "centre's_charge": 1.9, "centre's_neighbours": [{"atoms": "Si2–N5", "group": "N(Si)(Si), which leaves", "length_ang": 1.715, "bond_order": 0.74, "charge": -1.35, "hydrogen_bonds_accepted": 0}, {"atoms": "Si2–O1", "group": "OH", "length_ang": 1.641, "bond_order": 0.75, "charge": -0.9, "hydrogen_bonds_accepted": 0, "angle_from_the_leaving_atom": 103}, {"atoms": "Si2–O3", "group": "OH", "length_ang": 1.64, "bond_order": 0.75, "charge": -0.91, "hydrogen_bonds_accepted": 0, "angle_from_the_leaving_atom": 114}, {"atoms": "Si2–O4", "group": "OH", "length_ang": 1.64, "bond_order": 0.75, "charge": -0.91, "hydrogen_bonds_accepted": 0, "angle_from_the_leaving_atom": 114}], "highest_filled_eV": -9.952, "lowest_empty_eV": 0.668}, "etchant_with_its_waters": {"molecules": "HF₂⁻ + HF + 3 H₂O", "highest_filled_eV": -11.493}}, "mechanism": "associative: the centre takes a new group, and the bond breaks afterwards", "lowest_path_found": [{"point": "the reactants' complex", "molecules": "Si₃H₉NO₃ + HF₂⁻ + HF + 3 H₂O", "free_energy_at_25_C_kJ_per_mol": {"ωB97M-V": 8.8, "PBE0-D3(BJ)": 6.0, "r²SCAN-D4": -2.0, "LC-ωPBE-D3(BJ)": 15.4, "ωB97M-V in C-PCM": 11.9}, "energy_without_thermal_terms_by_ωB97M-V_kJ_per_mol": -63.1, "centre": "Si2", "centre's_charge": 1.87, "centre's_neighbours": [{"atoms": "Si2–N5", "group": "N(Si)(Si), which leaves", "length_ang": 1.72, "bond_order": 0.73, "charge": -1.35, "hydrogen_bonds_accepted": 0}, {"atoms": "Si2–O1", "group": "OH", "length_ang": 1.633, "bond_order": 0.77, "charge": -0.93, "hydrogen_bonds_accepted": 0, "angle_from_the_leaving_atom": 108}, {"atoms": "Si2–O3", "group": "OH", "length_ang": 1.633, "bond_order": 0.77, "charge": -0.93, "hydrogen_bonds_accepted": 0, "angle_from_the_leaving_atom": 108}, {"atoms": "Si2–O4", "group": "OH", "length_ang": 1.65, "bond_order": 0.72, "charge": -0.9, "hydrogen_bonds_accepted": 1, "angle_from_the_leaving_atom": 108}]}, {"point": "saddle 1", "what": "Between the two ends of its descents, Si2–F8 forms.", "unstable_mode_per_cm": "124i", "that_mode_mostly_changes": ["Si2–F8"], "free_energy_at_25_C_kJ_per_mol": {"ωB97M-V": 46.9, "PBE0-D3(BJ)": 56.5, "r²SCAN-D4": 47.6, "LC-ωPBE-D3(BJ)": 57.4, "ωB97M-V in C-PCM": 48.3}, "energy_without_thermal_terms_by_ωB97M-V_kJ_per_mol": -23.4, "centre": "Si2", "centre's_charge": 1.86, "centre's_neighbours": [{"atoms": "Si2–N5", "group": "N(Si)(Si), which leaves", "length_ang": 1.725, "bond_order": 0.73, "charge": -1.34, "hydrogen_bonds_accepted": 0}, {"atoms": "Si2–O1", "group": "OH", "length_ang": 1.66, "bond_order": 0.71, "charge": -0.87, "hydrogen_bonds_accepted": 1, "angle_from_the_leaving_atom": 117}, {"atoms": "Si2–O3", "group": "OH", "length_ang": 1.652, "bond_order": 0.74, "charge": -0.91, "hydrogen_bonds_accepted": 0, "angle_from_the_leaving_atom": 120}, {"atoms": "Si2–O4", "group": "OH", "length_ang": 1.691, "bond_order": 0.62, "charge": -0.85, "hydrogen_bonds_accepted": 1, "angle_from_the_leaving_atom": 99}, {"atoms": "Si2–F8", "group": "F", "length_ang": 2.225, "bond_order": 0.19, "charge": -0.63, "hydrogen_bonds_accepted": 1, "angle_from_the_leaving_atom": 83}]}, {"point": "intermediate 1", "what": "an adduct", "molecules": "Si₃H₉NO₃F⁻ + HF₂⁻ + H₃O⁺ + 2 H₂O", "free_energy_at_25_C_kJ_per_mol": {"ωB97M-V": 38.0, "PBE0-D3(BJ)": 42.2, "r²SCAN-D4": 28.0, "LC-ωPBE-D3(BJ)": 46.9, "ωB97M-V in C-PCM": 45.2}, "energy_without_thermal_terms_by_ωB97M-V_kJ_per_mol": -44.2, "centre": "Si2", "centre's_charge": 1.86, "centre's_neighbours": [{"atoms": "Si2–N5", "group": "N(Si)(Si), which leaves", "length_ang": 1.758, "bond_order": 0.68, "charge": -1.34, "hydrogen_bonds_accepted": 0}, {"atoms": "Si2–O1", "group": "OH", "length_ang": 1.695, "bond_order": 0.67, "charge": -0.88, "hydrogen_bonds_accepted": 1, "angle_from_the_leaving_atom": 119}, {"atoms": "Si2–O3", "group": "OH", "length_ang": 1.772, "bond_order": 0.51, "charge": -0.83, "hydrogen_bonds_accepted": 1, "angle_from_the_leaving_atom": 91}, {"atoms": "Si2–O4", "group": "OH", "length_ang": 1.682, "bond_order": 0.7, "charge": -0.92, "hydrogen_bonds_accepted": 0, "angle_from_the_leaving_atom": 122}, {"atoms": "Si2–F8", "group": "F", "length_ang": 1.763, "bond_order": 0.45, "charge": -0.65, "hydrogen_bonds_accepted": 0, "angle_from_the_leaving_atom": 90}]}, {"point": "saddle 2", "what": "Between the two ends of its descents, H24 moves from F9 to N5.", "unstable_mode_per_cm": "477i", "that_mode_mostly_changes": ["N5–H24", "F9–H24"], "free_energy_at_25_C_kJ_per_mol": {"ωB97M-V": 50.2, "PBE0-D3(BJ)": 58.9, "r²SCAN-D4": 43.0, "LC-ωPBE-D3(BJ)": 59.3, "ωB97M-V in C-PCM": 62.0}, "energy_without_thermal_terms_by_ωB97M-V_kJ_per_mol": -29.2, "centre": "Si2", "centre's_charge": 1.86, "centre's_neighbours": [{"atoms": "Si2–N5", "group": "N(Si)(Si), which leaves", "length_ang": 1.834, "bond_order": 0.58, "charge": -1.23, "hydrogen_bonds_accepted": 1}, {"atoms": "Si2–O1", "group": "OH", "length_ang": 1.783, "bond_order": 0.51, "charge": -0.82, "hydrogen_bonds_accepted": 1, "angle_from_the_leaving_atom": 90}, {"atoms": "Si2–O3", "group": "OH", "length_ang": 1.67, "bond_order": 0.72, "charge": -0.91, "hydrogen_bonds_accepted": 0, "angle_from_the_leaving_atom": 120}, {"atoms": "Si2–O4", "group": "OH", "length_ang": 1.669, "bond_order": 0.72, "charge": -0.89, "hydrogen_bonds_accepted": 1, "angle_from_the_leaving_atom": 118}, {"atoms": "Si2–F8", "group": "F", "length_ang": 1.731, "bond_order": 0.47, "charge": -0.63, "hydrogen_bonds_accepted": 0, "angle_from_the_leaving_atom": 88}], "other_changing_bonds": [{"atoms": "N5–H24", "length_ang": 1.334, "bond_order": 0.39}, {"atoms": "F9–H24", "length_ang": 1.127, "bond_order": 0.42}]}, {"point": "intermediate 2", "what": "an adduct", "molecules": "Si₃H₁₀NO₃F + HF₂⁻ + 3 H₂O", "free_energy_at_25_C_kJ_per_mol": {"ωB97M-V": 10.7, "PBE0-D3(BJ)": 22.7, "r²SCAN-D4": 11.0, "LC-ωPBE-D3(BJ)": 21.5, "ωB97M-V in C-PCM": 16.3}, "energy_without_thermal_terms_by_ωB97M-V_kJ_per_mol": -65.5, "centre": "Si2", "centre's_charge": 1.9, "centre's_neighbours": [{"atoms": "Si2–N5", "group": "NH(Si)(Si), which leaves", "length_ang": 2.149, "bond_order": 0.31, "charge": -1.12, "hydrogen_bonds_accepted": 0}, {"atoms": "Si2–O1", "group": "OH", "length_ang": 1.664, "bond_order": 0.71, "charge": -0.9, "hydrogen_bonds_accepted": 0, "angle_from_the_leaving_atom": 82}, {"atoms": "Si2–O3", "group": "OH", "length_ang": 1.644, "bond_order": 0.74, "charge": -0.92, "hydrogen_bonds_accepted": 0, "angle_from_the_leaving_atom": 84}, {"atoms": "Si2–O4", "group": "OH", "length_ang": 1.657, "bond_order": 0.71, "charge": -0.9, "hydrogen_bonds_accepted": 1, "angle_from_the_leaving_atom": 89}, {"atoms": "Si2–F8", "group": "F", "length_ang": 1.686, "bond_order": 0.53, "charge": -0.64, "hydrogen_bonds_accepted": 0, "angle_from_the_leaving_atom": 176}]}, {"point": "saddle 3", "what": "Between the two ends of its descents, Si2–N5 breaks.", "unstable_mode_per_cm": "185i", "that_mode_mostly_changes": ["Si2–N5"], "free_energy_at_25_C_kJ_per_mol": {"ωB97M-V": 11.6, "PBE0-D3(BJ)": 25.4, "r²SCAN-D4": 11.9, "LC-ωPBE-D3(BJ)": 24.8, "ωB97M-V in C-PCM": 19.8}, "energy_without_thermal_terms_by_ωB97M-V_kJ_per_mol": -64.4, "centre": "Si2", "centre's_charge": 1.92, "centre's_neighbours": [{"atoms": "Si2–N5", "group": "NH(Si)(Si), which leaves", "length_ang": 2.341, "bond_order": 0.22, "charge": -1.13, "hydrogen_bonds_accepted": 0}, {"atoms": "Si2–O1", "group": "OH", "length_ang": 1.653, "bond_order": 0.72, "charge": -0.9, "hydrogen_bonds_accepted": 0, "angle_from_the_leaving_atom": 80}, {"atoms": "Si2–O3", "group": "OH", "length_ang": 1.637, "bond_order": 0.76, "charge": -0.94, "hydrogen_bonds_accepted": 0, "angle_from_the_leaving_atom": 83}, {"atoms": "Si2–O4", "group": "OH", "length_ang": 1.645, "bond_order": 0.72, "charge": -0.9, "hydrogen_bonds_accepted": 1, "angle_from_the_leaving_atom": 82}, {"atoms": "Si2–F8", "group": "F", "length_ang": 1.667, "bond_order": 0.56, "charge": -0.62, "hydrogen_bonds_accepted": 0, "angle_from_the_leaving_atom": 177}]}, {"point": "the products' complex", "molecules": "SiH₃O₃F + Si₂H₇N + HF₂⁻ + 3 H₂O", "free_energy_at_25_C_kJ_per_mol": {"ωB97M-V": -26.7, "PBE0-D3(BJ)": -21.4, "r²SCAN-D4": -34.9, "LC-ωPBE-D3(BJ)": -13.2, "ωB97M-V in C-PCM": -18.2}, "energy_without_thermal_terms_by_ωB97M-V_kJ_per_mol": -92.2, "centre": "Si2", "centre's_charge": 2.0, "centre's_neighbours": [{"atoms": "Si2–N5", "group": "NH(Si)(Si), which leaves", "length_ang": 3.903, "bond_order": 0, "charge": -1.2, "hydrogen_bonds_accepted": 0}, {"atoms": "Si2–O1", "group": "OH", "length_ang": 1.613, "bond_order": 0.8, "charge": -0.93, "hydrogen_bonds_accepted": 0}, {"atoms": "Si2–O3", "group": "OH", "length_ang": 1.629, "bond_order": 0.76, "charge": -0.9, "hydrogen_bonds_accepted": 0}, {"atoms": "Si2–O4", "group": "OH", "length_ang": 1.618, "bond_order": 0.78, "charge": -0.92, "hydrogen_bonds_accepted": 1}, {"atoms": "Si2–F8", "group": "F", "length_ang": 1.615, "bond_order": 0.61, "charge": -0.6, "hydrogen_bonds_accepted": 0}]}], "barrier": {"at_25_C_kJ_per_mol": {"ωB97M-V": 50.2, "PBE0-D3(BJ)": 58.9, "r²SCAN-D4": 49.5, "LC-ωPBE-D3(BJ)": 59.3, "ωB97M-V in C-PCM": 62.0}, "range_over_the_methods_kJ_per_mol": 12.5, "that_range_as_percent_of_ωB97M-V's_barrier": 25, "by_ωB97M-V_it_runs": "from the separate reactants to saddle 2", "its_parts_by_ωB97M-V_kJ_per_mol": {"energy_in_a_vacuum": -71.6, "the_continuum": 42.4, "zero_point_energy": 15.2, "thermal_enthalpy": -4.3, "minus_T_times_entropy": 68.5}, "the_same_rise_by_the_structures'_B3LYP-D4_kJ_per_mol": 70.1}, "rates": [{"celsius": 25, "barrier_by_ωB97M-V_kJ_per_mol": 50.2, "log10_of_the_rate_per_second_with_1_mol_per_L_of_etchant": {"ωB97M-V": 4.0, "PBE0-D3(BJ)": 2.5, "r²SCAN-D4": 4.1, "LC-ωPBE-D3(BJ)": 2.4, "ωB97M-V in C-PCM": 1.9}, "log10_of_the_dilute_rate_constant_from_the_separate_reactants_by_ωB97M-V_L_per_mol_s": 4.0}, {"celsius": 80, "barrier_by_ωB97M-V_kJ_per_mol": 62.4, "log10_of_the_rate_per_second_with_1_mol_per_L_of_etchant": {"ωB97M-V": 3.6, "PBE0-D3(BJ)": 2.3, "r²SCAN-D4": 4.2, "LC-ωPBE-D3(BJ)": 2.3, "ωB97M-V in C-PCM": 1.9}}], "net_reaction": {"about": "That bond's reaction with the neutral reagent, between separate molecules in the continuum with no explicit water, each at 1 mol/L but for water, which is pure. Against eight measured equilibria, ωB97M-V's net reactions are 28 kJ/mol (109%) too favourable for the four in which HF replaces a borate's OH, and 6 (47%) off on average for the rest. Against the NBS tables (Wagman et al., J. Phys. Chem. Ref. Data 11, Suppl. 2, 1982), ωB97M-V in SMD hydrates a lone HF 14 kJ/mol (43%) too weakly, and a water 4 kJ/mol (16%) too strongly, which by itself makes the side with HF too high.", "smiles": "F + O[Si](O)(O)N([SiH3])[SiH3] >> O[Si](O)(O)F + [SiH3]N[SiH3]", "free_energy_at_25_C_kJ_per_mol": {"ωB97M-V": -73.8, "PBE0-D3(BJ)": -70.1, "r²SCAN-D4": -79.3, "LC-ωPBE-D3(BJ)": -67.3, "CCSD(T)": -74.5, "ωB97M-V in C-PCM": -73.9}, "energy_without_thermal_terms_by_ωB97M-V_kJ_per_mol": -60.0}, "other_saddles_or_held_points": {"about": "These are the structures' own B3LYP-D4 energies, with no thermal terms, above the reactants' complex. None is on the paths above.", "list": [{"between": ["intermediate 1", "an adduct"], "is_a_saddle": true, "energy_kJ_per_mol": 49.7, "changing_bonds_ang": ["O–H 1.44", "F–H 1.17", "F–H 1.11", "O–H 1.06", "O–H 1.16", "O–H 1.26"]}, {"between": ["the products' complex", "an adduct"], "is_a_saddle": true, "energy_kJ_per_mol": 53.1, "changing_bonds_ang": ["O–H 1.19", "Si–N 2.32", "F–H 1.15"]}, {"between": ["the reactants' complex", "an adduct"], "is_a_saddle": true, "energy_kJ_per_mol": 59.5, "changing_bonds_ang": ["Si–F 2.27", "O–H 1.37", "F–H 1.03"]}, {"between": ["the reactants' complex", "intermediate 2"], "is_a_saddle": true, "energy_kJ_per_mol": 63.6, "changing_bonds_ang": ["Si–F 2.42", "F–H 1.30", "O–H 1.09"]}, {"between": ["intermediate 2", "an adduct"], "is_a_saddle": true, "energy_kJ_per_mol": 68.9, "changing_bonds_ang": ["O–H 1.17", "N–H 1.33", "F–H 1.38", "F–H 1.17", "O–H 1.21", "O–H 1.05"]}, {"between": ["the reactants' complex", "the products' complex"], "is_a_saddle": true, "energy_kJ_per_mol": 73.0, "changing_bonds_ang": ["Si–N 1.88", "Si–F 2.50"]}]}, "starts_in_the_search": 8818, "series": ["Si–N(SiH₃)₂, with NH₂ or OH on the centre, in which what changes is the number of OH groups on the centre", "Si(OH)₃ bound to N, in which what changes is the group that leaves", "Si(OH)₃ bound to SiH₃ through a bridge, in which what changes is the bridge", "Si(OH)₃–N(SiH₃)₂ with each etchant"], "structures_ang": {"the separate cluster": ["O 1.370 1.654 0.759", "Si 0.498 1.068 -0.501", "O 1.405 0.837 -1.848", "O -0.605 2.141 -1.068", "N -0.192 -0.372 0.126", "Si 0.093 -0.876 1.779", "Si -1.209 -1.384 -0.876", "H 1.863 2.482 0.658", "H 2.133 0.199 -1.802", "H -1.312 2.427 -0.471", "H 1.529 -1.132 2.041", "H -0.408 0.120 2.756", "H -0.659 -2.144 1.958", "H -0.630 -2.744 -1.007", "H -2.565 -1.513 -0.288", "H -1.310 -0.761 -2.216"], "the reactants' complex": ["O 1.693 0.184 -0.372", "Si 0.491 0.005 0.719", "O -0.537 1.273 0.750", "O -0.308 -1.396 0.373", "N 1.201 -0.154 2.277", "Si 0.959 -1.617 3.198", "Si 2.161 1.126 2.972", "F -2.991 -1.335 0.431", "F -1.913 2.009 -1.366", "F -0.573 2.581 -3.156", "O 1.063 0.451 -3.006", "O -0.629 -1.688 -2.457", "O -2.885 -0.395 -1.743", "H 1.478 0.310 -1.330", "H -1.027 1.553 -0.065", "H -1.280 -1.423 0.533", "H -0.477 -1.882 3.454", "H 1.647 -1.415 4.500", "H 1.548 -2.804 2.531", "H 3.533 0.652 3.286", "H 2.243 2.239 1.997", "H 1.556 1.627 4.232", "H -2.579 0.546 -1.633", "H -1.195 2.338 -2.340", "H 0.531 1.266 -3.161", "H 1.790 0.475 -3.647", "H -0.019 -0.988 -2.780", "H -0.401 -1.772 -1.508", "H -2.098 -0.870 -2.134", "H -2.984 -0.898 -0.554"], "saddle 1": ["O 0.002 0.700 -1.241", "Si -0.720 -0.111 0.014", "O -1.829 0.725 0.907", "O 0.552 -0.057 1.125", "N -0.870 -1.821 -0.156", "Si -0.447 -2.832 1.201", "Si -1.449 -2.568 -1.621", "F -2.427 -0.100 -1.413", "F -3.082 0.705 -3.528", "F 2.854 -0.598 0.613", "O 2.173 3.604 0.921", "O 2.551 1.724 -1.032", "O 0.789 2.072 2.689", "H -0.543 0.823 -2.031", "H -2.672 0.831 0.440", "H 0.601 0.726 1.747", "H -0.924 -2.244 2.476", "H 1.011 -3.087 1.312", "H -1.123 -4.142 1.019", "H -0.840 -3.928 -1.659", "H -0.984 -1.861 -2.834", "H -2.917 -2.775 -1.673", "H -2.795 0.363 -2.626", "H 1.879 -0.404 0.826", "H 1.635 4.317 0.542", "H 2.317 2.964 0.176", "H 2.954 0.984 -0.541", "H 1.631 1.407 -1.187", "H 1.374 1.901 3.442", "H 1.299 2.683 2.094"], "intermediate 1": ["O -0.507 -0.355 1.596", "Si -1.561 0.053 0.332", "O -0.230 0.749 -0.609", "O -2.309 1.559 0.347", "N -1.871 -1.131 -0.930", "Si -1.380 -0.795 -2.563", "Si -2.749 -2.579 -0.543", "F -2.890 -0.608 1.283", "F 3.011 2.295 -0.223", "F 0.900 3.291 -0.275", "O 2.103 -0.025 -0.740", "O 2.150 -0.944 1.658", "O 3.319 1.475 2.329", "H -0.964 -0.787 2.332", "H -0.072 1.704 -0.479", "H -3.146 1.563 0.833", "H -2.119 -1.738 -3.448", "H 0.064 -1.012 -2.832", "H -1.747 0.573 -3.004", "H -2.261 -3.213 0.707", "H -2.519 -3.559 -1.638", "H -4.221 -2.398 -0.441", "H 2.587 -0.145 2.041", "H 1.847 2.882 -0.250", "H 1.053 0.247 -0.724", "H 2.567 0.865 -0.614", "H 1.179 -0.758 1.726", "H 2.223 -0.499 0.162", "H 3.283 1.838 1.413", "H 4.261 1.452 2.556"], "saddle 2": ["O -0.465 -1.459 -0.202", "Si 1.102 -0.619 -0.341", "O 1.831 -2.120 -0.271", "O 0.725 0.130 -1.784", "N 0.747 0.288 1.214", "Si 2.018 1.410 1.791", "Si -0.006 -0.730 2.479", "F 2.647 0.158 -0.387", "F -1.016 1.934 0.730", "F -1.008 -3.177 -1.773", "O -1.660 -0.640 -3.031", "O 0.197 2.873 -1.637", "O -2.670 0.237 -0.564", "H -1.263 -0.888 -0.268", "H 2.797 -2.081 -0.308", "H -0.112 -0.150 -2.223", "H 3.237 0.695 2.224", "H 2.300 2.452 0.787", "H 1.439 2.084 2.981", "H -1.478 -0.705 2.364", "H 0.514 -2.111 2.441", "H 0.376 -0.127 3.780", "H -0.743 -2.462 -1.062", "H -0.221 1.161 0.932", "H -1.570 -1.593 -2.849", "H -2.186 -0.306 -2.274", "H 0.485 1.948 -1.794", "H -0.300 2.789 -0.802", "H -3.477 0.029 -0.069", "H -2.239 0.978 -0.086"], "intermediate 2": ["O -0.845 2.496 -0.926", "Si -0.134 0.995 -0.837", "O 1.289 0.788 -0.039", "O -1.040 -0.351 -1.178", "N -0.985 1.025 1.135", "Si 0.122 1.790 2.316", "Si -2.656 1.661 1.144", "F 0.512 1.078 -2.392", "F 1.246 -3.042 0.886", "F 2.299 -2.735 -1.129", "O 0.221 -2.252 -2.843", "O 3.397 -0.320 -1.321", "O -1.162 -1.897 1.054", "H -0.742 2.935 -1.783", "H 2.069 0.486 -0.571", "H -1.231 -0.963 -0.429", "H 1.105 0.801 2.795", "H -0.707 2.229 3.470", "H 0.748 2.986 1.723", "H -3.365 1.268 -0.089", "H -2.601 3.128 1.307", "H -3.354 1.071 2.313", "H -0.304 -2.383 1.020", "H 1.748 -2.896 -0.064", "H -0.255 -1.556 -2.341", "H 0.990 -2.460 -2.271", "H 3.038 -1.242 -1.300", "H 3.471 -0.099 -2.261", "H -1.846 -2.560 1.235", "H -1.030 0.019 1.376"], "saddle 3": ["O 0.245 2.664 -0.087", "Si 0.430 1.030 -0.257", "O 1.428 0.253 0.782", "O -0.814 0.158 -0.887", "N -0.987 1.089 1.605", "Si -0.386 2.257 2.797", "Si -2.679 1.276 1.099", "F 1.413 1.071 -1.603", "F 0.520 -4.029 -0.627", "F 1.666 -2.641 -2.075", "O -0.296 -1.201 -3.130", "O 3.260 -1.335 -0.403", "O -1.362 -2.295 0.465", "H 0.754 3.194 -0.719", "H 2.149 -0.280 0.351", "H -0.639 -0.262 -1.775", "H -0.817 1.832 4.154", "H -1.005 3.564 2.489", "H 1.087 2.347 2.773", "H -3.239 -0.039 0.732", "H -2.765 2.242 -0.013", "H -3.462 1.822 2.241", "H -1.185 -1.450 0.002", "H 1.051 -3.413 -1.294", "H 0.051 -0.669 -3.862", "H 0.474 -1.736 -2.810", "H 2.713 -1.811 -1.078", "H 3.928 -0.851 -0.913", "H -0.702 -2.918 0.101", "H -0.834 0.131 1.942"], "the products' complex": ["O 1.422 -1.863 0.383", "Si 0.875 -2.035 -1.125", "O -0.627 -2.657 -1.227", "O 0.998 -0.699 -2.030", "N -1.562 -0.048 1.186", "Si -1.242 -1.138 2.489", "Si -2.957 0.020 0.179", "F 1.756 -3.217 -1.787", "F 0.307 2.229 1.154", "F 0.608 3.045 -0.959", "O 2.304 0.483 1.268", "O -0.871 1.379 -2.595", "O 2.642 1.249 -1.400", "H 1.733 -0.983 0.737", "H -1.391 -2.071 -1.105", "H 1.676 0.017 -1.812", "H 0.079 -0.812 3.072", "H -2.274 -1.025 3.558", "H -1.261 -2.554 2.040", "H -4.121 -0.529 0.923", "H -2.815 -0.817 -1.051", "H -3.231 1.412 -0.248", "H -0.882 0.714 1.076", "H 0.443 2.655 0.105", "H 2.789 0.495 2.107", "H 1.571 1.140 1.358", "H -0.410 2.036 -2.034", "H -0.352 0.563 -2.452", "H 2.798 1.022 -0.458", "H 1.994 1.986 -1.350"]}, "run_times": ["search by a learned potential (OrbMol-v2) plus a model of solvation (30 atoms): 1,047 s on 32 vCPUs (AMD EPYC).", "convergence of saddles, with the descents to their ends, by B3LYP-D4 in C-PCM water, in PySCF, 9 runs (30 atoms): 393 to 1,273 s each on 16 vCPUs (AMD EPYC, Intel Xeon).", "relaxation of the lowest candidates by B3LYP-D4 in C-PCM water, in PySCF, 5 runs (30 atoms): 176 to 647 s each on 16 vCPUs (AMD EPYC).", "vibrations by B3LYP-D4 in C-PCM water, in PySCF, 7 runs (30 atoms): 592 to 882 s each on 32 vCPUs (AMD EPYC, Intel Xeon).", "def2-TZVPD single points in PySCF, in four functionals in SMD water, and in ωB97M-V also in C-PCM and a vacuum, 12 runs (30 atoms): 621 to 884 s each on 8 vCPUs (AMD EPYC, Intel Xeon).", "search by a learned potential (OrbMol-v2) plus a model of solvation, 3 runs (14 to 16 atoms): 198 to 416 s each on 16 vCPUs (AMD EPYC).", "relaxation of the lowest candidates by B3LYP-D4 in C-PCM water, in PySCF, 9 runs (2 to 16 atoms): 12 to 279 s each on 4 vCPUs (AMD EPYC, Intel Xeon).", "vibrations by B3LYP-D4 in C-PCM water, in PySCF (16 atoms): 222 s on 16 vCPUs (Intel Xeon).", "vibrations by B3LYP-D4 in C-PCM water, in PySCF, 5 runs (2 to 14 atoms): 7 to 282 s each on 4 vCPUs (AMD EPYC).", "def2-TZVPD single points in PySCF, in four functionals in SMD water, and in ωB97M-V also in C-PCM and a vacuum, 6 runs (2 to 16 atoms): 11 to 285 s each on 4 vCPUs (AMD EPYC).", "search by a learned potential (OrbMol-v2) plus a model of solvation, 3 runs (2 to 10 atoms): 11 to 142 s each on 4 vCPUs (AMD EPYC)."]}